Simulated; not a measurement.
{"formula": "Sr2Pt2Cu", "space_group": "Immm", "property": "electron–phonon coupling and superconductivity", "method": {"name": "Harmonic phonons and their coupling to the electrons by linear response in r²SCAN, without spin–orbit coupling, and then the isotropic Eliashberg equations, with an assumed μ* of 0.13, the conventional value (arXiv:cond-mat/9604124), which we take at the phonons' root mean square energy", "program": "dft", "known_error": "In our tests on 39 superconductors it gave 0.3 to 5.5 times the measured transition temperature, and typically 1.3 times, on 20 its λ was typically 1.5 times the value inferred from experiment, and a few metals that hardly superconduct, or don't, got transitions of up to 12 K."}, "notes": ["The mesh of phonons stands for a supercell 13 Å wide. The electrons' smearing of 0.4 eV, with which the phonons were calculated, can hide a weak charge-density wave. For the sums over the Fermi surface, the phonons and their coupling were interpolated onto a much denser mesh.", "With an eighth of the points on the mesh for the Fermi surface, λ comes out within 1%. The full mesh's density of states is within 3% of the converged one. The phonons' own mesh wasn't refined. At q = (0, 0.5, 0.5) and q = (0.5, 0, 0.5) in the reciprocal axes of the cell that is given, where a distortion would double the primitive cell, the phonons are merely interpolated, so an instability there could be missed.", "Spin–orbit coupling is left out, which may matter with Pt.", "A transition temperature of zero means that none was found down to 0.1 K."], "structure": {"cell": {"a": 4.407, "b": 5.618, "c": 9.175}, "sites": [["Sr", "4i", 0, 0, 0.3064], ["Pt", "4g", 0, 0.2487, 0], ["Cu", "2b", 0, 0.5, 0.5]], "relaxed_in": "r²SCAN", "starting_structure": "a calculated one from the Alexandria database"}, "values": {"electron_phonon_coupling_lambda": 0.2, "lambda_by_the_element_that_moves": {"Sr": 0.06, "Pt": 0.11, "Cu": 0.03}, "three_lowest_branches_share_of_lambda_percent": 42, "most_strongly_coupled_share_of_the_zone_that_gives_half_of_lambda_percent": 42, "superconducting_temperature_K": 0.0, "superconducting_temperature_at_other_mu_star_K": {"0.10": 0, "0.16": 0}, "superconducting_temperature_anisotropic_K": 0.0, "sommerfeld_coefficient_with_phonon_enhancement_mJ_per_K2_per_mol_of_formula_units": 4.4, "states_of_both_spins_at_fermi_level_per_eV_per_atom": 0.31, "plasma_energy_eV": 4.2, "root_mean_square_fermi_speed_1e6_m_per_s": 0.7, "coupling_weighted_logarithmic_mean_phonon_energy_meV": 9.9, "coupling_weighted_root_mean_square_phonon_energy_meV": 11, "lambda_times_mean_square_phonon_energy_meV2": 26, "phonon_energy_below_which_half_of_lambda_lies_meV": 9.9, "highest_phonon_energy_meV": 25}, "ground_state": {"method": "r²SCAN", "program": "dft", "energy_above_hull_meV_per_atom": 0, "magnetic_order": "none"}, "run_times": {"this_property": ["r²SCAN single point, 2 runs (5 atoms): 6 s (75 k-points) and 36 s (864 k-points) on 4 vCPUs (AMD EPYC 7R32).", "r²SCAN relaxation (5 atoms, 320 k-points, 2 steps): 12 s on 4 vCPUs (Intel Xeon 6975P-C).", "r²SCAN DFPT electron–phonon coupling with its ground state, Boltzmann resistivity and Eliashberg equations (5 atoms, 432 k-points, 16-point q-mesh, 8,192-point fine k- and q-mesh): 29 min on 60 vCPUs (AMD EPYC).", "Together these used 29 vCPU-hours."]}}